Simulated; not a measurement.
{"formula": "Sc3Ni8Zn", "space_group": "R3m", "property": "relaxed structure and formation energy", "method": {"name": "r²SCAN", "program": "dft", "known_error": "On alloys and other crystals with few anions or none in our tests, it missed measured formation enthalpies by 0.05 eV per atom and volumes by 1.5% on average. Its competing phases and elements may have used any of our builds. Put on one zero, their energies agreed within 0.13 meV per atom in nine of ten, but about one magnetic run in fifty ended in another state."}, "notes": ["A learned potential took the relaxation's first steps, and DFT finished it. No distortion of lower symmetry was looked for, except any that an order of spins or orbitals brings, so the crystal may be unstable against one.", "The hull is built from a list of measured and predicted phases of these elements, in the same method. Most of those were relaxed by a learned potential and then loosely by DFT, which in a few left the potential's cell as it was.", "In our tests the cohesive energies of 22 transition metals missed by 0.4 eV per atom on average, and a compound carries its elements' errors in proportion.", "The states at the Fermi level are averaged over about 0.1 eV.", "A label such as Sc1 counts that element's sites, in the structure's order.", "The formation energy is relative to hcp Sc (ferromagnetic in r²SCAN, unlike the real metal; the moments lower that metal by about 40 meV per Sc atom), ferromagnetic fcc Ni and hcp Zn.", "Our list of phases has no other structure of this formula, so none was compared."], "values": {"formation_energy_eV_per_atom": -0.437, "energy_above_hull_meV_per_atom": 0, "cohesive_energy_eV_per_atom": 4.67, "band_gap_eV": 0.0, "states_at_fermi_level_per_eV_per_atom": 0.64, "unenhanced_sommerfeld_coefficient_mJ_per_K2_per_mol_of_atoms": 1.52, "density_g_per_cm3": 7.16, "volume_Å3_per_atom": 12.95, "magnetic_order": "none", "dimensions_of_bonding": 3, "is_polar": true, "nearest_neighbours_Å": {"Ni–Ni": 2.37, "Sc–Ni": 2.71, "Ni–Zn": 2.74}, "neighbours": {"Sc1": "12 Ni (3 at 2.71, 3 at 2.79 and 6 at 2.87 Å), 3 Zn at 2.87 Å and 1 Sc at 3.02 Å", "Sc2": "12 Ni (6 at 2.79, 3 at 2.81 and 3 at 2.84 Å) and 4 Sc (3 at 3.01 and 1 at 3.02 Å)", "Sc3": "12 Ni (6 at 2.73, 3 at 2.84 and 3 at 2.97 Å), 1 Zn at 2.84 Å and 3 Sc at 3.01 Å", "Ni1": "6 Ni (3 at 2.38 and 3 at 2.40 Å), 3 Sc at 2.79 Å and 3 Zn at 2.79 Å [icosahedron]", "Ni2": "6 Ni (3 at 2.40 and 3 at 2.41 Å) and 6 Sc (3 at 2.81 and 3 at 2.84 Å) [icosahedron]", "Ni3": "6 Ni (2 at 2.38 and 4 at 2.40 Å), 1 Zn at 2.74 Å and 5 Sc (2 at 2.79, 2 at 2.87 and 1 at 2.97 Å) [icosahedron]", "Ni4": "6 Ni (2 at 2.37, 1 at 2.38 and 3 at 2.41 Å), 4 Sc (1 at 2.71, 2 at 2.73 and 1 at 2.84 Å) and 2 Zn at 2.84 Å [icosahedron]", "Zn": "12 Ni (3 at 2.74, 3 at 2.79 and 6 at 2.84 Å) and 4 Sc (1 at 2.84 and 3 at 2.87 Å)"}, "lowest_mixture_of_other_formulas": [{"formula": "ScNi2", "space_group": "Fd-3m", "share_of_atoms": 0.5, "formation_energy_eV_per_atom": -0.488, "structure_is_from": "the Materials Project"}, {"formula": "ScNi4Zn", "space_group": "F-43m", "share_of_atoms": 0.5, "formation_energy_eV_per_atom": -0.384, "structure_is_by_analogy": true}], "energy_above_that_mixture_meV_per_atom": -2}, "structure": {"cell": {"a": 4.784, "c": 23.52}, "sites": [["Sc", "3a", 0, 0, 0], ["Sc", "3a", 0, 0, 0.1286], ["Sc", "3a", 0, 0, 0.5124], ["Ni", "3a", 0, 0, 0.3174], ["Ni", "3a", 0, 0, 0.8175], ["Ni", "9b", 0.1673, 0.8327, 0.4007], ["Ni", "9b", 0.1679, 0.8321, 0.9012], ["Zn", "3a", 0, 0, 0.6333]], "relaxed_in": "r²SCAN", "before_relaxation": {"source": "a calculated one from the Alexandria database", "space_group": "R3m", "cell": {"a": 4.835, "c": 23.762}, "sites": [["Sc", "3a", 0, 0, 0], ["Sc", "3a", 0, 0, 0.1285], ["Sc", "3a", 0, 0, 0.5119], ["Ni", "3a", 0, 0, 0.3173], ["Ni", "3a", 0, 0, 0.8173], ["Ni", "9b", 0.1671, 0.8329, 0.4008], ["Ni", "9b", 0.1679, 0.8321, 0.9009], ["Zn", "3a", 0, 0, 0.633]]}}, "notes_on_the_results": {"notes": ["The relaxed crystal is itself among the listed phases, one from Alexandria.", "No lower state came from starting with parallel or opposed spins. The first, coarse run had moments, which died in the relaxation."]}, "run_times": {"relaxation_and_ground_state": ["The learned potential PET-OMat, first guess at the structure, which DFT may not use (12 atoms): 7 s on 4 vCPUs (AMD EPYC).", "r²SCAN single point, 13 runs (12 atoms): from 15 s (242 k-points, light settings) to 41 s (784 k-points) on 4 vCPUs (AMD EPYC), summing to 7.1 min.", "r²SCAN single point (12 atoms, 242 k-points, spin-polarised, light settings): 30 s on 16 vCPUs (AMD EPYC).", "r²SCAN relaxation, 2 runs (12 atoms, 256 k-points, spin-polarised, 5 steps): 22 to 27 s each on 16 vCPUs (AMD EPYC).", "r²SCAN single point with band energies (12 atoms, 256 k-points, bands at 154 k-points): 16 s on 16 vCPUs (AMD EPYC).", "Together these used 54 vCPU-minutes."]}}